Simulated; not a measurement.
{"formula": "NaCoF6", "space_group": "R-3m", "property": "magnetocrystalline anisotropy and orbital moments", "method": {"name": "r²SCAN with spin–orbit coupling, in the projected form, by second variation", "program": "dft", "known_error": "Our tests hardly cover such a crystal, and so don't give its error. r²SCAN has no unique form for spins that can tilt. On 60 random magnets with small cells, in the DFT code but with older PAW data and coarser k-meshes, the spin–orbit part in its multicollinear form, which we trust less, differed from the projected form's by a median of 21%, and had the other sign for 6. In the projected form, second variation came within 10% of self-consistent runs for 56 of the 58 of those that had both."}, "notes": ["In the calculated order, spins are opposed in all of the Co–Co pairs at 4.65 Å and in none at 5.97 Å. The real crystal's pattern can be another.", "None of the insulators with first-row d³ or high-spin d⁵ ions that we set against measurement had a measured anisotropy over 0.3 meV per magnetic atom. Where the calculated one was larger, PBE and r²SCAN have differed by as much as a factor of two or three.", "The anisotropy is for 0 K, and includes the dipolar energy. We haven't tested the orbital moments against measurements.", "The remaining notes are on the crystal's structure and ground state.", "In our tests on five chlorides and bromides, the gap in r²SCAN with a U was up to 1.5 eV too narrow. We have tested no fluoride, whose gap may be several eV too narrow.", "r²SCAN+U can choose the wrong magnetic order, or give one to a crystal that really has none."], "caution": "Some of these results are doubtful; see the notes after them.", "values": {"anisotropy_constant_MJ_per_m3": -2.1, "anisotropy_energy_meV_per_magnetic_atom": -1.3, "easy_plane_at_right_angles_to": "c", "direction_is_clear_of_the_known_error": null, "orbital_moments_μB": {"spins along c": {"Co": 0.013, "F": 0.003}, "spins along a": {"Co": 0.045, "F": 0.005}}}, "structure": {"cell": {"a": 7.142, "c": 6.474}, "sites": [["Na", "3a", 0, 0, 0], ["Co", "3b", 0, 0, 0.5], ["F", "18h", 0.1143, 0.8857, 0.659]], "relaxed_in": "r²SCAN+U (U = 2.3 eV on Co)", "starting_structure": "a calculated one, made by putting other elements into a structure from the Materials Project or the Crystallography Open Database and relaxing it with the learned potential PET-OMat"}, "ground_state": {"method": "r²SCAN+U", "program": "dft", "energy_above_hull_meV_per_atom": 19, "magnetic_order": "antiferromagnetic"}, "notes_on_the_results": {"notes": ["These values may be far off, even in sign, since it is an insulator whose Co has 3 of one spin's d orbitals, and 1 of the other's, over 80% full.", "Spin–orbit coupling is added to the collinear state by second variation. In r²SCAN the spin moments within atomic spheres are Co ±1.38, F ±0.07 μB. This calculation leaves out the U, so its moments and gap differ from the ground state's. Without spin–orbit coupling, and on a rough k-mesh, the gap is about 0.7 eV.", "The spins come out lying in the plane at right angles to c. Along c they cost 1.25 meV per magnetic atom more, so K = −2.10 MJ/m³.", "In meV per magnetic atom, the energy along a less that along c is made of −1.25 from spin–orbit coupling in second variation and +0.00 from the dipolar fields between the atoms (without a sample's shape). Half the change in each element's spin–orbit energy is Na +0.00, Co −1.12, F −0.17. That splits what two elements cause together equally between them, and would add up to the first part if second order were exact.", "Orbital moments are means over a site's atoms, projected on orthogonalised (Löwdin) atomic orbitals, in second variation, and positive where parallel to the atom's spin.", "The dipolar part is summed over the spin density of the run without spin–orbit coupling. It leaves out each atom's field on itself, taking an atom to be all the points that lie nearest to it.", "In its projected form, r²SCAN sees the spin density only along the direction that is being tested, so a tilt of the spins away from that direction has no exchange field.", "The finest k-mesh has 640 points, with a smearing of 0.05 eV. The directions are compared by their free energies at that smearing. The PAW data and the cutoff, of 627 eV, are the defaults of the DFT code.", "The remaining notes are on the crystal's structure and ground state.", "Another structure of this formula, one from OQMD in space group P-1, lies 15 meV per atom below the crystal."]}, "run_times": {"this_property": ["r²SCAN single point, 2 runs (16 atoms, spin-polarised): 16 s (80 k-points) and 19 s (50 k-points) on 4 vCPUs (Intel Xeon).", "NumPy and SciPy, dipolar sum over the spin density: 17 s on 4 vCPUs (Intel Xeon).", "r²SCAN single point with force-theorem magnetic anisotropy, continued from the converged state (16 atoms, 80 k-points, 640-point k-mesh for the non-self-consistent bands, spin-polarised): 5.0 min on 4 vCPUs (Intel Xeon).", "Together these used 23 vCPU-minutes."]}}